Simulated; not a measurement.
{"property": "capture of carriers at a defect's level", "host": "wurtzite AlN", "formula": "AlN", "space_group": "P6_3mc", "defect": "Hf on a site of Al next to Sc on a site of Al", "symbol": "Hf_Al–Sc_Al", "level": "(+1/0)", "series": ["Capture at the levels of Hf_Al–Sc_Al in wurtzite AlN", "Capture at the (+1/0) level of Hf_Al in wurtzite AlN, alone and with a neighbouring defect", "Capture at the (+1/0) level of Sc_Al in wurtzite AlN, alone and with a neighbouring defect"], "method": "Every value is calculated by DFT, and not measured, in our plane-wave PAW DFT code. Each is under its method's name: the screened hybrid HSE06; DD-r²SCAN, which is r²SCAN with a share of 1/ε∞ = 0.236 of unscreened exact exchange; the middle-range hybrid HISS; or plain r²SCAN, whose gap is too narrow. The cell has 160 sites, on r²SCAN's lattice, with one mean-value k-point and smooth cutoffs centred on 480 eV (HSE06 and HISS) and 510 eV (DD-r²SCAN and r²SCAN). Each charge's start came from a search of many sites, shapes and spins in r²SCAN and HSE06, on an earlier build. HSE06 relaxed those starts. To find two states that a downhill path joins, one charge's structure is then given the other charge and relaxed. Each method relaxed both states at those spins, and followed each along the line through the minima, with closed shells kept unpolarised. Lower electronic states were searched for at both minima's structures, and not at the other points. The points take a looser SCF tolerance than the default, which moved a test's energy by under 0.2 meV. Where the carrier leaves its orbital on the defect, the difference of the two curves is extended as a straight line. Levels have Kumagai and Oba's correction (Phys. Rev. B 89, 195205), and count from that method's own band edges. The ions beyond the cell are added, as a second vibration that a point charge displaces, to the relaxation energies, Huang–Rhys factors, light, barriers and cross-sections. Cross-sections follow Alkauskas, Yan and Van de Walle (Phys. Rev. B 90, 075202), on each method's anharmonic curves. All take HSE06's electron–phonon coupling with the bands within 26 meV of the edge, uncorrected for the cell's charge, and a point charge's Sommerfeld factor at HSE06's harmonic mean mass. That analysis is by our own code. There is no spin–orbit coupling, dispersion term, vibrational entropy or narrowing of the gap by vibrations.", "lab_check": {"result": "This kind missed most of the marks that were set before it was compared with measurements. Only its levels passed. The figures are HSE06's, mostly for Si, Ge and GaN, and no gate oxide or silicon nitride was checked.", "levels": "Passed in HSE06 and DD-r²SCAN, and missed in the other two. 55 of 57 were found, and missed by 0.13 eV on average (10% of the gap), and by up to 0.67. DD-r²SCAN's missed by 0.13, HISS's by 0.18 and r²SCAN's by 0.28. Differences within a host missed by 0.14 eV, which is 90% of their mean size, though those over 0.2 eV had the right sign in 93% of pairs. The only three in oxides (Ga₂O₃ and ZnO) were all about 0.4 eV too shallow (34 to 71% of their depth). HSE06's gaps of GaN and AlN are 8% too narrow, and the other hybrids' 5 to 16% too wide. Oxides' gaps may be further off.", "relaxation_energies": "Missed. 20 were too large by 0.17 eV on average (53% of the measured mean), as an offset and not a factor, and the other hybrids' were larger still. In GaN about 0.07 eV of that comes from how the measured ones are defined. Changes within a host were good to 28%, and those over 0.1 eV had the right sign in 96% of pairs. Ten phonon energies were 37% too low, largely as they leave out the ions beyond the cell.", "light": "Missed. All 16 energies were too low, by 0.45 eV on average (17%; DD-r²SCAN's missed by 12% and HISS's by 11%) and by up to 1.3 in ZnO, though changes over 0.2 eV within a host all had the right sign. Ten widths in GaN were within 11% on average, but their order was unreliable.", "cross_sections": "Missed badly. 30 of 44 got a value. The 16 that release under three times their relaxation energy were off by a median factor of 10, and by up to 10⁵. The other 14 were off by a median factor of about 6,000, and by up to 10¹⁰ or more, nearly all too low, as were all 7 at attractive centres.", "barriers": "Missed. The cross-sections' own had a value for only 11, which missed by 0.02 eV on average, or as much as their size. Of the 16 classical barriers on the curves, 8 were under 0.1 eV, and the rest were 0.12 to 2.3 eV. So a high barrier or a small cross-section here doesn't show that the real capture is slow."}, "known_error": "A random sample, of 69 levels of 25 defects, was repeated in HSE06 in a cell about twice as large, at one k-point. In gaps over 2 eV the levels moved by 0.3% of the gap on average, the relaxation energies by 1.5% of their mean and the barriers by 5% of theirs. In narrower gaps those were 1.3%, 7% and 27%, the last mostly in a few cases. Cross-sections typically moved under twofold, but at worst by over 10⁵ (in Ge). By the later, fuller set of those repeats, about one in nine distances between the minima, and one in seven Huang–Rhys factors, moved by 10% or more. Searching 26 crossings in all coordinates changed their barriers by about 20% of their mean, and lowered 5 by over 0.1 eV. In a small cell, VASP's HSE06 repeated 172 sums of the two relaxation energies to 0.3% of their mean in the wider gaps, and to 0.5% in the narrower. In one more it ended in another electronic state, and was 55% higher. A barrier that rests on an extended curve is rough. Searching 61 defects again, with three times the random moves, found a lower state at 7 of their 183 stable charges (4%).", "definitions": "Q is the mass-weighted distance along the straight line from the higher charge's minimum (x = 0) to the lower's (x = 1). A charge's relaxation energy is its energy at the other's structure above its own minimum. Its phonon energy is from the cell's curvature along Q about that minimum, and its Huang–Rhys factor counts the phonons in its relaxation. A barrier on the curves is the least classical energy at which the two states meet, with the carrier at its band's edge. Tunnelling or a crossing off the line can make a real activation energy far lower, and a repulsive centre's field adds to it. Marcus's is (released − λ)²/4λ, for the mean relaxation energy λ, where the two are within twofold. A capture is inverted if it releases more than the final charge's relaxation energy. Light's energies are vertical ones, between the level and that band's edge. They're given where they lie in the gap and both charges keep the carrier on the defect, and don't show that it glows. A width is at half height, for a Gaussian. It takes one vibration along the line for all those in the cell, and so is narrower than they would give wherever soft and stiff ones both take part. A cross-section is for direct capture by many phonons alone, into one final structure, and is the coefficient over √(3kT/m), with the density-of-states mass. It leaves out capture through excited or hydrogen-like states, other vibrations, Auger capture and light, so a real one can be far larger. The carrier is taken to be in its band, though many oxides trap holes by themselves. A host's atom between the sites, with an empty site beside it, has sometimes just swung aside by about 1 Å, with its bonds whole. A small v is a vacancy.", "notes_with_values_in_HSE06_unless_they_name_another_method": ["Some of these results are doubtful; see the notes after them."], "band_gap_eV": {"HSE06": 5.59, "DD-r²SCAN": 6.65, "HISS": 6.62, "r²SCAN": 4.91}, "level_above_valence_band_eV": {"HSE06": 4.37, "DD-r²SCAN": 4.84, "HISS": 4.85, "r²SCAN": 3.79}, "distance_between_the_minima_u½Å": {"HSE06": 2.08, "DD-r²SCAN": 2.14, "HISS": 2.13, "r²SCAN": 2.08}, "longest_move_of_an_atom_Å": {"HSE06": 0.14, "DD-r²SCAN": 0.14, "HISS": 0.14, "r²SCAN": 0.14}, "part_of_each_relaxation_energy_from_ions_beyond_the_cell_eV": 0.2, "states": [{"charge": 1, "net_spin_μB": 0, "structure_in_HSE06": "One Hf lies on a 4-fold site of Al, with 4 N at 2.00 to 2.04 Å. One Sc lies on a 4-fold site of Al, with 4 N at 2.01 to 2.06 Å. Those two atoms are 3.23 Å apart.", "relaxation_energy_eV": {"HSE06": 0.94, "DD-r²SCAN": 1.01, "HISS": 1.03, "r²SCAN": 0.93}, "phonon_energy_meV": {"HSE06": 38, "DD-r²SCAN": 39, "HISS": 39, "r²SCAN": 38}, "Huang_Rhys_factor": {"HSE06": 21.0, "DD-r²SCAN": 23.0, "HISS": 23.0, "r²SCAN": 21.0}}, {"charge": 0, "net_spin_μB": 1, "structure_in_HSE06": "One Hf lies on a 4-fold site of Al, with 4 N at 2.02 to 2.10 Å. One Sc lies on a 4-fold site of Al, with 4 N at 2.05 to 2.10 Å. Those two atoms are 3.02 Å apart.", "relaxation_energy_eV": {"HSE06": 0.85, "DD-r²SCAN": 0.94, "HISS": 0.95, "r²SCAN": 0.85}, "phonon_energy_meV": {"HSE06": 38, "DD-r²SCAN": 39, "HISS": 40, "r²SCAN": 38}, "Huang_Rhys_factor": {"HSE06": 19.0, "DD-r²SCAN": 21.0, "HISS": 21.0, "r²SCAN": 19.0}}], "electron_capture": {"reaction": "Hf_Al–Sc_Al(+1) + e⁻ → Hf_Al–Sc_Al(0)", "centre": "attractive", "energy_released_eV": {"HSE06": 1.23, "DD-r²SCAN": 1.81, "HISS": 1.77, "r²SCAN": 1.12}, "barrier_rests_on_an_extended_curve_in": "HSE06, DD-r²SCAN, HISS and r²SCAN", "barrier_on_the_curves_eV": {"HSE06": 0.06, "DD-r²SCAN": "0.2 to 0.4, by where the extension begins", "HISS": "0.2 to 0.3, by where the extension begins", "r²SCAN": 0.03}, "Marcus's_barrier_eV": {"HSE06": 0.03, "DD-r²SCAN": 0.18, "HISS": 0.15, "r²SCAN": 0.02}, "emitted_light_eV": {"HSE06": 0.38, "DD-r²SCAN": 0.86, "HISS": 0.82, "r²SCAN": 0.27}, "its_width_at_0_K_eV": {"DD-r²SCAN": 0.49, "HISS": 0.49}, "absorbed_light_that_frees_the_carrier_eV": {"HSE06": 2.17, "DD-r²SCAN": 2.81, "HISS": 2.79, "r²SCAN": 2.05}, "doubts_on_the_cross_section": "An attractive centre often captures much faster through its hydrogen-like states.", "direct_multiphonon_cross_section_at_300_K_cm²": {"HSE06": 3.6e-15, "r²SCAN": 6.3e-15}, "in_HSE06": {"coupling_eV_per_u½Å": 0.013, "coupling_taken_at": "Hf_Al–Sc_Al(0)", "Sommerfeld_factor_at_300_K": 11.0, "coefficient_at_300_K_cm³_per_s": 7.7e-08, "cross_section_cm²": {"150 K": 5.9e-15, "450 K": 2.9e-15}, "its_activation_energy_near_300_K_eV": -0.01}}, "hole_capture": {"reaction": "Hf_Al–Sc_Al(0) + h⁺ → Hf_Al–Sc_Al(+1)", "centre": "neutral", "energy_released_eV": {"HSE06": 4.37, "DD-r²SCAN": 4.84, "HISS": 4.85, "r²SCAN": 3.79}, "barrier_on_the_curves_eV": {"HSE06": "over 2.5", "DD-r²SCAN": "over 2.5", "HISS": "over 2.5", "r²SCAN": "over 2.5"}, "Marcus's_barrier_eV": {"HSE06": "over 2.5", "DD-r²SCAN": "over 2.5", "HISS": "over 2.5", "r²SCAN": 2.37}, "emitted_light_eV": {"HSE06": 3.43, "DD-r²SCAN": 3.83, "HISS": 3.82, "r²SCAN": 2.86}, "its_width_at_0_K_eV": {"HSE06": 0.53, "DD-r²SCAN": 0.54, "HISS": 0.55, "r²SCAN": 0.52}, "absorbed_light_that_frees_the_carrier_eV": {"HSE06": 5.22, "DD-r²SCAN": 5.79, "HISS": 5.8, "r²SCAN": 4.63}, "doubts_on_the_cross_section": "In HSE06 the capture releases over three times its relaxation energy, where one vibration gives far too little, and other routes usually take over.", "direct_multiphonon_cross_section_at_300_K_cm²": {"HSE06": "under 1e-24", "DD-r²SCAN": "under 1e-24", "HISS": "under 1e-24", "r²SCAN": "under 1e-24"}, "in_HSE06": {"coupling_eV_per_u½Å": 0.0044, "coupling_taken_at": "Hf_Al–Sc_Al(+1)", "Sommerfeld_factor_at_300_K": 1.0}}, "agreement_between_methods": {"the_level_lies": {"in the gap's upper half": "HSE06, DD-r²SCAN, HISS and r²SCAN"}, "the_lower_barrier_on_the_curves_is": {"the electron's": "HSE06 and r²SCAN"}, "the_electron's_capture_is": {"inverted": "HSE06, DD-r²SCAN, HISS and r²SCAN"}, "the_hole's_capture_is": {"inverted": "HSE06, DD-r²SCAN, HISS and r²SCAN"}, "range_of_λ_among_the_hybrids_as_percent_of_its_mean": 10}, "atoms_in_HSE06": {"orbital_that_takes_the_carrier": "By Löwdin's projections at x = 0.5 and one k-point, which can make like atoms differ, it has 30% on Sc1 (mostly d), 30% on Hf1 (mostly d), 8% on Al3 (mostly p) and 5% on N3 (mostly p), and 2% on the half of the atoms that is furthest from the defect.", "bonds_and_near_distances_that_change_most_Å_from_+1_to_0": ["Hf1–Sc1 3.23 → 3.02", "N2–Sc1 2.011 → 2.100", "N3–Hf1 2.012 → 2.095", "N8–Hf1 2.954 → 3.020", "N9–Sc1 2.976 → 3.039", "Al1–N1 1.892 → 1.847", "N1–Al2 1.872 → 1.829"], "columns": "atom | place at x = 0, in Å from the defect's middle | move to x = 1, in Å | moments at x = 0 and 1, in μB | Bader charges likewise", "nearest_atoms": ["Hf1 | -0.81 -1.40 0.00 | 0.09 0.06 0.04 | 0.00 0.29 | 2.37 2.09", "Sc1 | 0.81 1.40 0.00 | -0.02 -0.13 0.04 | 0.00 0.28 | 1.93 1.79", "N1 | -0.92 0.50 -0.62 | -0.08 0.02 -0.07 | 0.00 0.04 | -2.12 -2.17", "N2 | 0.77 3.32 -0.58 | -0.01 -0.04 0.01 | 0.00 0.01 | -2.33 -2.37", "N3 | -2.49 -2.35 -0.58 | 0.02 0.02 0.01 | 0.00 0.03 | -2.27 -2.32", "N4 | 0.90 -2.33 -0.58 | 0.01 -0.06 -0.04 | 0.00 0.03 | -2.28 -2.33", "N5 | 2.45 0.35 -0.57 | 0.05 0.01 -0.04 | 0.00 0.03 | -2.34 -2.38", "N6 | -0.79 -1.36 2.04 | -0.01 -0.02 0.05 | 0.00 0.02 | -2.28 -2.31", "N7 | 0.77 1.33 2.07 | 0.01 0.02 0.06 | 0.00 0.02 | -2.34 -2.37", "N8 | -0.79 -1.38 -2.96 | 0.00 0.00 -0.03 | 0.00 0.00 | -2.48 -2.48", "N9 | 0.78 1.35 -2.97 | -0.01 -0.01 -0.03 | 0.00 0.00 | -2.48 -2.48", "Al1 | -0.82 0.47 -2.51 | -0.02 0.00 -0.02 | 0.00 0.01 | 2.49 2.49", "Al2 | -2.41 1.39 0.07 | -0.01 0.00 -0.01 | 0.00 0.01 | 2.48 2.48", "Al3 | 2.42 -1.40 0.06 | -0.07 0.04 0.00 | 0.00 0.08 | 2.48 2.47"]}, "curves_in_HSE06": {"columns": "x | Q in u½Å | the cell's energy in eV above its own minimum, of Hf_Al–Sc_Al(+1) | of Hf_Al–Sc_Al(0). Brackets mark a point that the curve leaves out, as one charge's electrons are changing their state there or before it, and a dash one that wasn't obtained.", "points": ["-1.85 | -3.84 | 2.605 | –", "-1.36 | -2.83 | 1.403 | –", "-0.90 | -1.86 | 0.602 | (1.758)", "-0.43 | -0.90 | 0.141 | (1.168)", "0.00 | 0.00 | 0.000 | 0.653", "0.25 | 0.52 | 0.046 | 0.387", "0.50 | 1.04 | 0.186 | 0.179", "0.75 | 1.56 | 0.417 | 0.046", "1.00 | 2.08 | 0.740 | 0.000", "1.44 | 2.99 | 1.531 | 0.151", "1.87 | 3.88 | 2.582 | 0.611", "2.30 | 4.79 | 3.922 | 1.408", "2.75 | 5.72 | 5.607 | 2.607"]}, "host_crystal": {"primitive_cell_Å": ["3.1071 0.0000 0.0000", "-1.5536 2.6908 0.0000", "0.0000 0.0000 4.9789"], "supercell_matrix": [[-4, 0, 0], [1, -2, 2], [2, 5, 0]], "nearest_image_Å": 12.4, "means_over_directions_in_r²SCAN": {"optical_permittivity": 4.24, "static_permittivity": 8.23, "mean_longitudinal_optical_phonon_meV": 113}, "masses_of_one_band_and_valley_in_HSE06": {"electron": {"density_of_states": 0.3, "harmonic_mean": 0.3}, "hole": {"density_of_states": 1.6, "harmonic_mean": 0.64}}}, "notes_on_the_results": {"notes_with_values_in_HSE06_unless_they_name_another_method": ["This Hf_Al–Sc_Al(+1) lies 0.06 eV above the lowest that was found at that charge. The level between the two charges' lowest states is at 4.42 eV from the valence band's edge.", "In DD-r²SCAN the range of the electron's barrier includes an extension from a point at which two orbitals seem to mix, which tends to be too high."]}, "run_times": ["HSE06 relaxation and search for lower electronic states in our DFT code, 3 runs (160 atoms): 17 to 24 s each on one H100.", "HSE06 in our DFT code: both charges' relaxations, the points of both curves, and the searches for lower electronic states (160 atoms): 126 s on one H100.", "HSE06 relaxation of the perfect supercell, and band edges in the primitive cell, in our DFT code (160 atoms): 16 s on one H200.", "HSE06 electron–phonon couplings with the band edges in our DFT code (160 atoms): 89 s on one H100.", "DD-r²SCAN in our DFT code: both charges' relaxations, the points of both curves, and the searches for lower electronic states (160 atoms): 191 s on one H100.", "DD-r²SCAN relaxation of the perfect supercell, and band edges in the primitive cell, in our DFT code (160 atoms): 17 s on one H200.", "HISS in our DFT code: both charges' relaxations, the points of both curves, and the searches for lower electronic states (160 atoms): 177 s on one H100.", "HISS relaxation of the perfect supercell, and band edges in the primitive cell, in our DFT code (160 atoms): 34 s on one H200.", "r²SCAN in our DFT code: both charges' relaxations, the points of both curves, and the searches for lower electronic states (160 atoms): 494 s on 32 vCPUs (AMD EPYC 9755).", "r²SCAN relaxation of the perfect supercell, and band edges in the primitive cell, in our DFT code (160 atoms): 12 s on one H200."]}